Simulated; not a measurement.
{"subject": "Diffusion of Ag in place of Si, with one Si vacancy, along the (113) twin boundary of TiSi2 (C54)", "series": ["Vacancies, alone or with a guest, diffusing along the (113) twin boundary of TiSi2 (C54), in which the moving element changes", "Diffusion of Ag in place of Si, with one Si vacancy, along grain boundaries of TiSi2 (C54), in which the boundary changes"], "method": "Plane-wave PAW r²SCAN, at a cutoff of 420 eV, with no spin–orbit coupling, zero-point energy, tunnelling or entropy. The periodic cell has 144 sites and one defect, 8.3 Å from its images. Its size is fixed, as are the atoms at its second boundary, 14.3 Å away. The perfect crystal's cell has 96 sites, and meshes that are about as dense. A learned potential proposed the defect's forms and the hops between them, some of several atoms at once, within about 4.5 Å of the boundary. An optimiser of ours then relaxed on r²SCAN's forces the forms that might be lowest, and the forms and saddles of the lowest routes, aiming at 0.03 eV/Å, on 5 k-points and with a Gaussian smearing of 0.25 eV. Those runs had no spin. It passed by those of the host's hops that the potential, corrected by the case's DFT results, put about 0.3 eV or more under their route's top. For some lesser hop it found only a path that stays under the route's top, and no saddle. Hops in which atoms pass from site to site in a ring round the cell, or that take an antisite about half its width from the rest of the defect, were left out. Each relaxed hop was traced from end to end, in steps that move no atom by more than about 1 Å, so a short one may have no points but its ends and its top. No frequencies were calculated. Each energy is a single point on 28 k-points, with a search for lower electronic states, extrapolated from a smearing of 0.15 eV. There the program solves a few k-points and interpolates to the rest, and the search's trials take a coarser mesh. The other methods are such single points on r²SCAN's deciding structures, on 28 k-points, scaled to their own volume of TiSi2: PBEsol (330 eV, lengths × 0.996) and RPBE (330 eV, lengths × 1.0114). Lengths, charges and moments are r²SCAN's. A route is a chain of hops that carries Ag on without end, at least partly along the named direction, and its migration barrier is its highest point over that defect's lowest form. A guest and its vacancy or extra atom travel together, within about half the cell's width, so routes on which they part are left out. Of the host's atoms only Si was sent from site to site, so forms and routes with antisites weren't sought, though any that turned up count. They could raise or lower the barrier. Each migration barrier counts from the lowest state in its own cell, so where the boundary binds the mover it can have a higher one than the crystal and still carry more.", "known_errors": "In random cases without a gap, a second search, twice as hard and on another potential, changed the easiest direction's value by 0.03 eV on average (2% of the mean value), and by over 0.1 eV in 4 of 32, and the other direction's by 0.02 eV on average (1% of the mean value), and by over 0.1 eV in 3 of 32. In tests, mostly of metals' grain boundaries, a new search in a cell of about twice the area changed the easiest direction's value by 0.15 eV on average (8% of the mean value), and by over 0.1 eV in 7 of 12, and the other direction's by 0.13 eV on average (6% of the mean value), and by over 0.1 eV in 3 of 11. One ordered boundary or interface at 0 K isn't a real one, which is more disordered and has many routes. ", "lab_check": "Too few measurements could be compared to pass or fail our migration barriers in conducting compounds. The mean error of r²SCAN was 1.56 eV for 3 loosely measured activation energies of guests in films of TiN (205% of their size, with all of ours too high). Such measurements disagree widely, and a film may have open gaps between its grains.", "clean_boundary": {"method": "r²SCAN", "crystal": "C54", "disorientation_deg": 68.98, "energy_J_m2": 1.369, "excess_volume_A": 0.21, "roomiest_hole_radius_A": 2.13, "roomiest_hole_radius_in_the_bulk_A": 1.74, "repeat_in_coincidence_cells": 1, "found_by": "A search of 7,218 trials on interatomic potentials, ranked by the learned PET-MAD, varied the grains' slide, the boundary's number of atoms and its repeat, at the crystal's composition. r²SCAN relaxed the lowest candidates, and this is the lowest of those that ended soundly, or the simplest that ties with it. Another form lies within 3% of its energy."}, "doubts": ["Some of these results are doubtful; see the notes after them."], "in_the_perfect_crystal": [{"defect": "Ag in place of Si, with one Si vacancy", "searched": {"PET-MAD": {"starts": 48, "forms": 21, "paths": 65}, "r²SCAN": {"forms": 6, "paths": 5, "further_tops_looked_at": 1}}, "forms": [{"form": "A", "Ag": {"neighbours_A": {"Ti": [2.63, 2.7, 2.77, 2.83, 2.89], "Si": [2.65, 2.68, 2.79, 2.91, 2.92, 3.04, 3.24]}, "next_atom_beyond_those_A": 3.43, "Voronoi_volume_A3": 16.8, "from_the_nearest_Si_site_A": 0.28, "Bader_charge_e": -0.48}, "emptiest_Si_site_before_it_was_emptied": {"neighbours_A": {"Si": [2.52, 2.52, 2.67, 2.79, 2.79, 3.19, 3.19, 3.19, 3.19], "Ti": [2.55, 2.55, 2.74, 2.74, 2.78]}, "next_atom_beyond_those_A": 4.18, "Voronoi_volume_A3": 13.9}, "nearest_atom_to_that_site_now_A": 2.24, "Ag_to_that_A": 2.24, "over_the_lowest_form_eV": {"r²SCAN": 0.0}}, {"form": "B", "Ag": {"neighbours_A": {"Ti": [2.57, 2.57], "Si": [2.58, 2.58, 2.59, 2.59]}, "next_atom_beyond_those_A": 3.13, "Voronoi_volume_A3": 17.3, "from_the_nearest_Si_site_A": 1.32, "Bader_charge_e": -0.63}, "emptiest_Si_site_before_it_was_emptied": {"neighbours_A": {"Si": [2.52, 2.52, 2.67, 2.79, 2.79, 3.19, 3.19, 3.19, 3.19], "Ti": [2.55, 2.55, 2.74, 2.74, 2.78]}, "next_atom_beyond_those_A": 4.18, "Voronoi_volume_A3": 13.9}, "nearest_atom_to_that_site_now_A": 1.35, "Ag_to_that_A": 1.35, "over_the_lowest_form_eV": {"r²SCAN": 0.01}}, {"form": "C", "Ag": {"neighbours_A": {"Si": [2.55, 2.66, 2.74, 2.82, 3.11, 3.18, 3.18, 3.22], "Ti": [2.65, 2.66, 2.76, 2.81, 2.89]}, "next_atom_beyond_those_A": 4.07, "Voronoi_volume_A3": 16.1, "from_the_nearest_Si_site_A": 0.14, "Bader_charge_e": -0.65}, "emptiest_Si_site_before_it_was_emptied": {"neighbours_A": {"Si": [2.52, 2.52, 2.67, 2.79, 2.79, 3.19, 3.19, 3.19, 3.19], "Ti": [2.55, 2.55, 2.74, 2.74, 2.78]}, "next_atom_beyond_those_A": 4.18, "Voronoi_volume_A3": 13.9}, "nearest_atom_to_that_site_now_A": 2.52, "Ag_to_that_A": 2.67, "over_the_lowest_form_eV": {"r²SCAN": 0.51}}, {"form": "D", "Ag": {"neighbours_A": {"Si": [2.58, 2.59, 2.71, 2.74, 2.77, 3.13, 3.17, 3.18, 3.19], "Ti": [2.66, 2.67, 2.78, 2.78, 2.86]}, "next_atom_beyond_those_A": 4.18, "Voronoi_volume_A3": 14.6, "from_the_nearest_Si_site_A": 0.02, "Bader_charge_e": -0.57}, "emptiest_Si_site_before_it_was_emptied": {"neighbours_A": {"Si": [2.52, 2.52, 2.67, 2.79, 2.79, 3.19, 3.19, 3.19, 3.19], "Ti": [2.55, 2.55, 2.74, 2.74, 2.78]}, "next_atom_beyond_those_A": 4.18, "Voronoi_volume_A3": 13.9}, "nearest_atom_to_that_site_now_A": 2.52, "Ag_to_that_A": 4.75, "over_the_lowest_form_eV": {"r²SCAN": 0.59}}, {"form": "E", "Ag": {"neighbours_A": {"Si": [2.59, 2.59, 2.67, 2.79, 2.8, 3.14, 3.15, 3.19, 3.19], "Ti": [2.66, 2.66, 2.77, 2.78, 2.83]}, "next_atom_beyond_those_A": 4.17, "Voronoi_volume_A3": 14.6, "from_the_nearest_Si_site_A": 0.02, "Bader_charge_e": -0.57}, "emptiest_Si_site_before_it_was_emptied": {"neighbours_A": {"Si": [2.52, 2.52, 2.67, 2.79, 2.79, 3.19, 3.19, 3.19, 3.19], "Ti": [2.55, 2.55, 2.74, 2.74, 2.78]}, "next_atom_beyond_those_A": 4.18, "Voronoi_volume_A3": 13.9}, "nearest_atom_to_that_site_now_A": 2.54, "Ag_to_that_A": 4.78, "over_the_lowest_form_eV": {"r²SCAN": 0.61}}], "main_hops": [{"hop": 1, "between_forms": ["B", "D"], "atoms_that_move_A": [["Si", 2.65], ["Ag", 1.34]], "Ag_at_the_top": {"neighbours_A": {"Si": [2.55, 2.56, 2.83, 2.89, 2.97, 2.99, 3.06, 3.3, 3.31], "Ti": [2.69, 2.71, 2.72, 2.73, 2.99]}, "next_atom_beyond_those_A": 4.02, "Voronoi_volume_A3": 15.3, "Bader_charge_e": -0.54}, "top_over_its_two_ends_eV": {"r²SCAN": [0.8, 0.23]}, "top_over_the_lowest_form_eV": {"r²SCAN": 0.81}}, {"hop": 2, "between_forms": ["one that isn't listed", "D"], "atoms_that_move_A": [["Si", 2.64]], "Si_at_the_top": {"neighbours_A": {"Si": [2.31, 2.4], "Ti": [2.5, 2.52, 2.53, 2.71]}, "next_atom_beyond_those_A": 3.15, "Voronoi_volume_A3": 16.7, "Bader_charge_e": -0.77}, "top_over_the_lowest_form_eV": {"r²SCAN": 0.93}}, {"hop": 3, "between_forms": ["E", "one that isn't listed"], "atoms_that_move_A": [["Si", 2.63]], "Si_at_the_top": {"neighbours_A": {"Ti": [2.45, 2.45], "Si": [2.56, 2.56, 2.59, 2.59]}, "next_atom_beyond_those_A": 3.1, "Voronoi_volume_A3": 16.8, "Bader_charge_e": -0.61}, "top_over_the_lowest_form_eV": {"r²SCAN": 0.96}}, {"hop": 4, "between_forms": ["E", "C"], "atoms_that_move_A": [["Si", 2.69]], "Si_at_the_top": {"neighbours_A": {"Si": [2.31, 2.43], "Ti": [2.51, 2.54, 2.57, 2.69]}, "next_atom_beyond_those_A": 3.23, "Voronoi_volume_A3": 16.9, "Bader_charge_e": -0.8}, "top_over_its_two_ends_eV": {"r²SCAN": [0.41, 0.51]}, "top_over_the_lowest_form_eV": {"r²SCAN": 1.02}}], "lowest_route_in_any_direction": {"hops_in_a_repeat": 18, "repeat_A": 4.78, "highest_hop": 4, "migration_barrier_eV": {"r²SCAN": 1.02, "PBEsol": 1.08, "RPBE": 0.99}}}], "structures": {"of": "Ag in place of Si, with one Si vacancy, at the boundary, relaxed in r²SCAN", "cell_A": [[9.5151, 0.0, 0.0], [3.6002, 7.5218, 0.0], [0.0, 0.0, 28.5201]], "boundary_at_z_A": 14.26, "symbols": "Ti Ti Ti Ti Ti Ti Ti Ti Si Si Si Si Si Si Si Si Si Si Si Si Ti Ti Ti Ti Ti Ti Ti Ti Ti Ti Ti Ti Ti Ti Ti Ti Ti Ti Ti Ti Ti Ti Ti Ti Ti Ti Ti Ti Ti Ti Ti Ti Ti Ti Ti Ti Ti Ti Ti Ti Si Si Si Si Si Si Si Si Si Si Si Si Si Si Si Si Si Si Si Si Si Si Si Si Si Si Si Si Si Si Si Si Si Si Si Si Si Si Si Si Si Si Si Si Si Si Si Si Si Si Si Si Si Si Si Si Si Si Si Si Si Si Si Si Si Si Si Si Si Si Si Si Si Si Si Si Si Si Si Si Si Si Ag", "lowest_form_A": [[-0.02, 3.61, 1.32], [1.09, 0.76, 1.96], [3.6, 1.86, 27.32], [2.4, 4.92, 28.02], [4.74, 3.61, 1.32], [5.85, 0.76, 1.96], [8.36, 1.86, 27.32], [7.16, 4.92, 28.02], [0.09, 6.03, 0.62], [2.33, 2.71, 0.8], [2.41, 7.12, 0.99], [1.09, 3.11, 26.73], [-0.12, 5.99, 26.88], [1.19, 0.91, 28.02], [4.85, 6.03, 0.62], [7.09, 2.71, 0.8], [7.17, 7.12, 0.99], [5.85, 3.11, 26.73], [4.64, 5.99, 26.88], [5.94, 0.91, 28.02], [2.37, 7.06, 3.68], [3.52, 4.18, 4.32], [1.16, 2.98, 6.06], [2.33, 0.09, 6.66], [3.55, 6.41, 8.41], [-0.04, 3.5, 9.01], [2.37, 2.3, 10.78], [2.36, 6.89, 11.33], [-0.05, 5.74, 13.1], [1.06, 2.76, 13.72], [3.65, 3.68, 15.44], [2.48, 6.76, 16.23], [1.24, 0.42, 17.96], [0.11, 3.32, 18.55], [2.44, 4.53, 20.29], [1.27, 7.44, 20.89], [0.04, 1.13, 22.64], [3.61, 4.05, 23.25], [1.25, 5.24, 24.97], [1.21, 0.69, 25.58], [7.13, 7.06, 3.67], [8.28, 4.18, 4.32], [5.92, 2.98, 6.06], [7.08, 0.09, 6.65], [8.3, 6.41, 8.41], [4.73, 3.5, 9.02], [7.07, 2.32, 10.73], [7.14, 6.93, 11.35], [4.71, 5.71, 13.07], [6.04, 2.71, 13.72], [8.41, 3.91, 15.63], [7.34, 6.64, 16.26], [5.99, 0.43, 17.92], [4.84, 3.31, 18.54], [7.2, 4.53, 20.31], [6.02, 7.44, 20.89], [4.79, 1.13, 22.65], [8.37, 4.05, 23.25], [6.0, 5.24, 24.97], [5.96, 0.69, 25.58], [2.35, 4.87, 2.14], [3.52, 1.91, 2.77], [0.03, 5.93, 3.02], [1.16, 3.09, 3.52], [1.12, 0.73, 4.5], [1.15, 5.34, 5.14], [3.56, 1.83, 5.28], [3.58, 6.46, 5.86], [3.51, 4.14, 6.87], [-0.08, 1.24, 7.46], [1.2, 5.25, 7.64], [2.37, 2.35, 8.22], [2.3, 0.04, 9.21], [2.32, 4.65, 9.83], [0.01, 1.14, 9.98], [0.01, 5.79, 10.55], [-0.06, 3.52, 11.56], [1.2, 0.55, 12.21], [2.48, 4.48, 12.45], [3.54, 1.9, 13.14], [2.37, 6.75, 13.76], [1.32, 4.85, 15.06], [1.27, 2.64, 16.35], [0.14, 5.6, 17.04], [3.58, 1.54, 17.17], [2.48, 4.4, 17.7], [2.5, 6.75, 18.76], [2.49, 2.16, 19.33], [0.05, 5.67, 19.53], [0.02, 1.07, 20.1], [0.09, 3.38, 21.1], [3.67, 6.29, 21.68], [2.39, 2.29, 21.86], [1.22, 5.18, 22.43], [1.28, 7.5, 23.44], [1.26, 2.89, 24.05], [3.58, 6.42, 24.2], [3.56, 1.79, 24.78], [3.62, 4.05, 25.82], [2.4, 7.05, 26.37], [7.1, 4.87, 2.13], [8.28, 1.91, 2.77], [4.78, 5.93, 3.02], [5.92, 3.09, 3.52], [5.87, 0.73, 4.5], [5.91, 5.35, 5.14], [8.32, 1.83, 5.28], [8.33, 6.46, 5.86], [8.27, 4.14, 6.86], [4.68, 1.24, 7.45], [5.95, 5.25, 7.63], [7.13, 2.36, 8.2], [7.05, 0.06, 9.2], [7.08, 4.67, 9.81], [4.75, 1.15, 9.98], [4.77, 5.76, 10.55], [4.7, 3.45, 11.6], [5.86, 0.56, 12.15], [7.17, 4.58, 12.41], [8.43, 1.58, 12.62], [7.09, 6.9, 13.8], [8.26, 1.5, 14.9], [6.09, 4.83, 15.01], [5.74, 0.5, 15.19], [6.02, 2.64, 16.36], [4.82, 5.6, 16.93], [8.36, 1.56, 17.29], [7.19, 4.41, 17.78], [7.26, 6.76, 18.77], [7.2, 2.16, 19.38], [4.8, 5.67, 19.49], [4.78, 1.06, 20.1], [4.84, 3.38, 21.1], [8.43, 6.3, 21.68], [7.15, 2.28, 21.88], [5.97, 5.18, 22.44], [6.04, 7.5, 23.44], [6.01, 2.89, 24.06], [8.34, 6.42, 24.2], [8.32, 1.79, 24.78], [8.38, 4.05, 25.82], [7.16, 7.05, 26.37], [1.36, 0.32, 15.07]], "top_of_the_easiest_route_A": [[-0.02, 3.61, 1.32], [1.09, 0.76, 1.96], [3.6, 1.86, 27.32], [2.4, 4.92, 28.02], [4.74, 3.61, 1.32], [5.85, 0.76, 1.96], [8.36, 1.86, 27.32], [7.16, 4.92, 28.02], [0.09, 6.03, 0.62], [2.33, 2.71, 0.8], [2.41, 7.12, 0.99], [1.09, 3.11, 26.73], [-0.12, 5.99, 26.88], [1.19, 0.91, 28.02], [4.85, 6.03, 0.62], [7.09, 2.71, 0.8], [7.17, 7.12, 0.99], [5.85, 3.11, 26.73], [4.64, 5.99, 26.88], [5.94, 0.91, 28.02], [2.38, 7.07, 3.66], [3.52, 4.18, 4.3], [1.16, 2.99, 6.04], [2.33, 0.1, 6.63], [3.56, 6.43, 8.37], [-0.02, 3.51, 8.92], [2.4, 2.29, 10.73], [2.35, 6.9, 11.37], [-0.19, 5.63, 12.91], [1.27, 3.09, 13.77], [3.64, 3.77, 15.51], [2.48, 6.62, 16.38], [1.24, 0.43, 17.88], [0.09, 3.26, 18.62], [2.47, 4.49, 20.34], [1.28, 7.42, 20.94], [0.05, 1.11, 22.67], [3.62, 4.03, 23.27], [1.26, 5.23, 24.99], [1.21, 0.68, 25.59], [7.13, 7.07, 3.66], [8.28, 4.18, 4.29], [5.92, 2.99, 6.05], [7.09, 0.1, 6.64], [8.32, 6.42, 8.36], [4.74, 3.52, 8.96], [7.15, 2.32, 10.78], [7.11, 7.01, 11.36], [4.66, 5.71, 12.98], [5.92, 2.78, 13.74], [8.36, 3.76, 15.64], [7.43, 6.66, 16.26], [6.02, 0.39, 17.97], [4.86, 3.32, 18.59], [7.2, 4.51, 20.36], [6.03, 7.42, 20.92], [4.8, 1.12, 22.67], [8.38, 4.04, 23.28], [6.01, 5.23, 25.0], [5.97, 0.69, 25.59], [2.35, 4.87, 2.12], [3.52, 1.91, 2.76], [0.02, 5.94, 3.01], [1.17, 3.09, 3.5], [1.12, 0.74, 4.49], [1.17, 5.35, 5.1], [3.57, 1.84, 5.27], [3.58, 6.47, 5.83], [3.52, 4.15, 6.82], [-0.07, 1.25, 7.43], [1.18, 5.28, 7.56], [2.4, 2.36, 8.17], [2.31, 0.06, 9.18], [2.32, 4.65, 9.66], [-0.02, 1.15, 9.98], [0.0, 5.77, 10.46], [0.15, 3.44, 11.37], [1.13, 0.62, 12.15], [2.52, 4.46, 12.04], [3.59, 1.85, 13.04], [2.31, 5.72, 13.93], [2.45, 1.19, 15.29], [1.17, 2.88, 16.37], [0.12, 5.44, 17.37], [3.74, 1.53, 17.22], [2.5, 4.38, 17.78], [2.47, 6.75, 18.83], [2.5, 2.12, 19.34], [0.05, 5.59, 19.73], [0.04, 1.03, 20.12], [0.1, 3.33, 21.16], [3.68, 6.28, 21.7], [2.4, 2.26, 21.89], [1.22, 5.17, 22.46], [1.3, 7.48, 23.47], [1.27, 2.87, 24.08], [3.59, 6.4, 24.22], [3.56, 1.78, 24.79], [3.63, 4.05, 25.84], [2.4, 7.05, 26.38], [7.1, 4.87, 2.12], [8.28, 1.91, 2.76], [4.78, 5.94, 3.01], [5.92, 3.09, 3.51], [5.88, 0.74, 4.49], [5.92, 5.35, 5.11], [8.32, 1.84, 5.26], [8.34, 6.47, 5.83], [8.26, 4.16, 6.82], [4.69, 1.25, 7.44], [5.95, 5.27, 7.6], [7.14, 2.36, 8.2], [7.09, 0.06, 9.2], [7.11, 4.64, 9.73], [4.8, 1.16, 9.97], [4.76, 5.79, 10.49], [4.73, 3.45, 11.52], [5.92, 0.57, 12.2], [6.94, 4.66, 12.18], [8.32, 2.98, 13.17], [6.88, 6.89, 13.82], [6.56, 0.65, 15.23], [6.02, 4.92, 15.01], [6.32, -1.8, 15.2], [6.0, 2.68, 16.38], [4.87, 5.57, 17.02], [8.36, 1.52, 17.15], [7.18, 4.4, 17.82], [7.24, 6.74, 18.78], [7.25, 2.13, 19.36], [4.83, 5.66, 19.55], [4.8, 1.04, 20.13], [4.86, 3.35, 21.14], [8.39, 6.29, 21.75], [7.16, 2.27, 21.9], [5.97, 5.17, 22.46], [6.05, 7.48, 23.46], [6.02, 2.88, 24.08], [8.35, 6.4, 24.24], [8.32, 1.78, 24.79], [8.38, 4.05, 25.84], [7.16, 7.05, 26.38], [-0.34, 0.8, 14.31]]}, "notes_on_the_results": {"doubts": ["For Ag in place of Si, with one Si vacancy, at the boundary: its highest hop along [1-10] moves 5 atoms at once, by 7.5 Å in all, in a cell only 8.3 Å wide, so its barrier may depend on that width.", "For Ag in place of Si, with one Si vacancy, at the boundary: its highest hop along the normal to [1-10] moves 6 atoms at once, by 8.8 Å in all, in a cell only 8.3 Å wide, so its barrier may depend on that width."]}, "run_times": ["search for forms and paths on the learned potential PET-MAD, 3 runs (143 atoms): 60 to 6,259 s each on 16 vCPUs (AMD EPYC, AMD EPYC 9755).", "r²SCAN relaxations of forms, paths and saddles in the DFT code, 34 runs (143 atoms): 11 to 247 s each on one H100.", "force constants on the learned potential PET-MAD, from which DFT's optimiser starts, 26 runs (143 atoms): 34 to 521 s each on 8 vCPUs (AMD EPYC, AMD EPYC 9755, Intel Xeon).", "search for forms and paths on the learned potential PET-MAD, 26 runs (95 to 143 atoms): 2 to 1,632 s each on 8 vCPUs (AMD EPYC, AMD EPYC 9755, Intel Xeon).", "r²SCAN single point, with a search for lower electronic states, in the DFT code, 13 runs (143 to 144 atoms): 32 to 51 s each on one H100.", "PBEsol stresses of the perfect crystal, for its lattice, in the DFT code (6 atoms): 76 s on 16 vCPUs (AMD EPYC).", "PBEsol single point, with a search for lower electronic states, in the DFT code, 6 runs (143 to 144 atoms): 19 to 26 s each on one H100.", "RPBE stresses of the perfect crystal, for its lattice, in the DFT code (6 atoms): 59 s on 16 vCPUs (AMD EPYC).", "RPBE single point, with a search for lower electronic states, in the DFT code, 6 runs (143 to 144 atoms): 17 to 20 s each on one H100.", "r²SCAN relaxations of forms, paths and saddles in the DFT code, 9 runs (95 atoms): 340 to 570 s each on 8 vCPUs (AMD EPYC 9755).", "r²SCAN single point, with a search for lower electronic states, in the DFT code, 10 runs (95 to 96 atoms): 249 to 637 s each on 8 vCPUs (AMD EPYC, AMD EPYC 9755).", "PBEsol single point, with a search for lower electronic states, in the DFT code, 5 runs (95 to 96 atoms): 115 to 261 s each on 8 vCPUs (AMD EPYC, AMD EPYC 9755).", "RPBE single point, with a search for lower electronic states, in the DFT code, 5 runs (95 to 96 atoms): 99 to 220 s each on 8 vCPUs (AMD EPYC, AMD EPYC 9755)."]}